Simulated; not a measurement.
{"formula": "EuNpO4", "space_group": "R-3m", "property": "a calculation that gave no result", "of": {"calculation": "the phonons' Boltzmann equation", "settings": {"functional": "r2SCAN", "temperature": 300, "grain": 100}}, "method": {"name": "the phonons' Boltzmann equation, for the crystal as relaxed in r²SCAN", "program": "dft"}, "notes": ["The remaining notes are on the crystal's structure and ground state.", "r²SCAN can make the volume of a compound of divalent Eu 5% too small. It also binds trivalent Eu too weakly, by about 0.6 eV for each Eu atom beyond its usual error, in our test against measurement.", "A partly filled 5f shell has several states in r²SCAN, and a calculation can end in one that is up to 0.1 eV per atom above the lowest, with another gap and another ranking of the magnetic orders.", "The ground state's moments on neptunium are the spins alone, without the orbital moments that spin–orbit coupling brings. The real moments on neptunium, and their order, may be quite different, or they may vanish.", "r²SCAN can give a metal moments that are too large, or that the real one lacks, and can choose the wrong order."], "caution": "The crystal's structure or ground state is in some doubt; see the notes after the results.", "structure": {"cell": {"a": 3.895, "c": 17.942}, "sites": [["Eu", "3a", 0, 0, 0], ["Np", "3b", 0, 0, 0.5], ["O", "6c", 0, 0, 0.1334], ["O", "6c", 0, 0, 0.384]], "relaxed_in": "r²SCAN", "starting_structure": "a calculated one, made by putting other elements into a structure from the Materials Project or the Crystallography Open Database and relaxing it with the learned potential PET-OMat"}, "ground_state": {"method": "r²SCAN", "program": "dft", "energy_above_hull_meV_per_atom": 0, "magnetic_order": "ferromagnetic", "kind_of_order_is_decided_in_this_method": false}, "notes_on_the_results": {"notes": ["The conductivity isn't settled, since in 2 of the first 2 pairs of displaced supercells the electrons settled with other magnetic moments than the crystal's at rest. The supercells have other k-points and another smearing than the ground state, which can change a metal's moments too.", "The remaining notes are on the crystal's structure and ground state.", "Its Eu has a moment of about 6 μB, which marks it as trivalent, or nearly so. The real trivalent ion has no moment in its ground state, since its orbital moment, which is left out here, cancels its spin. r²SCAN also puts its one empty majority-spin 4f level at or just above the Fermi level, which closes any real gap or makes it far too narrow.", "The magnetic order is undecided, since an order that lay near or below parallel spins in rougher runs has no final run on this structure.", "A distortion to a lower symmetry strains the crystal by up to 0.9% and shifts atoms by up to 0.06 Å, which is averaged out in the structure that is given.", "r²SCAN puts europium's filled 4f states too high, which often closes a gap, and then makes its magnetic order unreliable. In that functional the crystal's electrons nearly fill whole bands, so the real one may well be a semiconductor. r²SCAN puts the filled 5f levels of neptunium too high and the empty ones too low, which can close a gap, and then makes its magnetic order unreliable. Such salts are usually insulators, so the real crystal may well have a gap."]}, "run_times": {"this_calculation": ["Drawing of randomly displaced supercells: 1 s on 4 vCPUs (AMD EPYC).", "r²SCAN single point, with its SCF unconverged, 4 runs (spin-polarised): from 38 min (72 atoms, 3×3×3 k-mesh) to 2.3 h (120 atoms, 12 k-points) on 16 vCPUs, summing to 5.4 h.", "r²SCAN single point, 4 runs (spin-polarised): from 70 min (72 atoms, 3×3×3 k-mesh) to 5.7 h (120 atoms, 12 k-points) on 32 vCPUs, summing to 15 h.", "Together these used 557 vCPU-hours."]}}